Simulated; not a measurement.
{"guest": "As", "face": "δ-Ni₂Si(100)", "about": "As in place of Si, from the face inwards. That bears on whether it gathers at the face of a growing film of Ni2Si, or is buried in it. The face was cut from the crystal with a = 5.02, b = 3.71, c = 7.04 Å, with Ni outermost.", "method": "Plane-wave PAW DFT in VASP 6.6.1, with its usual datasets at 450 eV. rev-vdW-DF2 made the structures, from the proposals of the learned potential PET-MAD. RPBE, BEEF-vdW and r²SCAN+rVV10 are single points on those, with all lengths scaled to each one's own lattice. The face is an ideal one, in a small cell with no other defect, and energies are electronic unless they say otherwise. The slab is Ni40Si20, 11.9 Å thick with its lowest 24 atoms held, in a cell of 0.52 nm² by 25.6 Å. Its k-mesh is 3×3 for structures and 4×5 shifted for energies, which are extrapolated from a Gaussian smearing of 0.2 eV, and have a dipole correction. The slab's runs have no spin, and each state was tested for a magnet from one start in rev-vdW-DF2. As the clean slab relaxed, an atom moved by 0.44 Å from the ideal cut. Against rev-vdW-DF2's, lengths are +1.2% in RPBE, +0.7% in BEEF-vdW, -0.9% in r²SCAN+rVV10. The guest is counted from AsH3 less 3/2 H2, in the gas, and the atom that it replaces from solid Si, which needn't be in equilibrium with this compound.", "search": "One Si atom was replaced in each of 3 of its planes. At each site, PET-MAD relaxed 32 starts up to 1.5 Å off the site, and DFT the lowest one or two that stayed within 2.4 Å of it and left the other atoms on theirs. Any structure in which whole planes of the film had slid was set aside, even if lower, since these values are for the unfaulted film. The guest may be lower between the atoms, on top of the face, or where a neighbour has filled the site, none of which is sought here, and nor is any barrier.", "known_errors": ["Our check against measurements, mostly quoted ones, had only lone atoms in pure metals, with no halogen and only two on a lattice site. It added the interstitials' zero-point energies. For the deepest H's energy against the enthalpy of solution in the bulk, in 14 cases (H), rev-vdW-DF2 was off by a mean 0.11 eV (24% of their mean size), and by 21% in the changes between them, which met our mark. The first figure is 42% in RPBE, 52% in BEEF-vdW and 23% in r²SCAN+rVV10. For the face's state against the deepest, beside the enthalpy of segregation, in 15 cases (C, S, Si and H), rev-vdW-DF2 was off by a mean 0.29 eV (23% of their mean size), and by 56% in the changes between them, which missed our mark. The first figure is 25% in RPBE, 25% in BEEF-vdW and 30% in r²SCAN+rVV10. Those on a lattice site were off by 0.70 eV (50%) and 0.75 eV (79%), against measurements that we had marked beforehand as weak.", "In random samples, the differences between a case's states and tops moved by a mean 0.01 eV (1% of their mean size) and at most 0.10 eV, in 174 cases, with two more k-points each way in rev-vdW-DF2. Lone atoms' formation energies then moved by a mean 0.01 eV (1% of their mean size) and at most 0.14 eV, in 171 cases. The Bader charges' grid wasn't tested.", "Our DFT code, a second code with its own datasets, differed on the energies between states and tops by a mean 0.02 eV (1% of their mean size) and at most 0.14 eV, in 122 cases, and in r²SCAN+rVV10 by a mean 0.02 eV (1% of their mean size) and at most 0.15 eV, in 122 cases. It didn't repeat the formation energies.", "On lattice sites, a larger slab moved those differences in rev-vdW-DF2 by a mean 0.11 eV (13% of their mean size) and at most 0.53 eV, in 18 cases, and the formation energies by a mean 0.09 eV (5% of their mean size) and at most 0.59 eV, in 20 cases.", "Between the atoms, a larger slab moved those differences in rev-vdW-DF2 by a mean 0.08 eV (4% of their mean size) and at most 0.37 eV, in 9 cases, and the formation energies by a mean 0.05 eV (4% of their mean size) and at most 0.20 eV, in 9 cases.", "With three times the starts, on the same potential, 1 of 119 states and 1 of 15 tops were new or over 0.05 eV lower."], "sites": [{"site_under_the_outermost_atoms_Å": 0.6, "the_guest_lies": "beside or over the vacancy, rather than in it", "formation_energy_eV": {"rev-vdW-DF2": -1.02, "RPBE": -0.56, "BEEF-vdW": -0.91, "r²SCAN+rVV10": -0.99, "range": "0.46 eV, 53% of their mean size", "signs": "agree"}, "energy_over_that_at_3.5_Å_eV": {"rev-vdW-DF2": -1.27, "RPBE": -1.29, "BEEF-vdW": -1.31, "r²SCAN+rVV10": -1.47, "range": "0.20 eV, 15% of their mean size", "signs": "agree"}, "in_rev-vdW-DF2": {"move_off_the_site_Å": 0.83, "height_over_the_clean_face's_outermost_atoms_Å": 0.22, "nearest_neighbours_Å": {"Ni": [2.29, 2.29, 2.35, 2.35, 2.51]}, "bader_charge_e": -0.13, "largest_move_of_a_film_atom_Å": 0.16, "it_and_its_neighbours_Å": "As 0.00 0.00 0.22; Ni -1.94 1.20 0.01; Ni -0.10 -2.27 0.01; Ni 1.98 -0.89 -0.68; Ni 0.39 2.14 -0.68; Ni -1.83 -0.97 -1.21"}}, {"site_under_the_outermost_atoms_Å": 3.1, "the_guest_lies": "in the site", "formation_energy_eV": {"rev-vdW-DF2": 0.21, "RPBE": 0.69, "BEEF-vdW": 0.36, "r²SCAN+rVV10": 0.42, "range": "0.48 eV, 114% of their mean size", "signs": "agree"}, "energy_over_that_at_3.5_Å_eV": {"rev-vdW-DF2": -0.04, "RPBE": -0.05, "BEEF-vdW": -0.04, "r²SCAN+rVV10": -0.06, "range": "0.02 eV, of values near zero", "signs": "agree"}, "in_rev-vdW-DF2": {"move_off_the_site_Å": 0.04, "height_over_the_clean_face's_outermost_atoms_Å": -3.04, "nearest_neighbours_Å": {"Ni": [2.34, 2.34, 2.34, 2.35, 2.38, 2.38, 2.41, 2.49, 2.7, 2.7]}, "bader_charge_e": -0.05, "largest_move_of_a_film_atom_Å": 0.14, "it_and_its_neighbours_Å": "As 0.00 0.00 -3.04; Ni -1.91 1.12 -3.79; Ni -0.16 -2.21 -3.79; Ni 2.07 1.09 -2.92; Ni -1.99 -1.05 -2.34; Ni 1.54 -1.31 -1.79; Ni -0.21 2.01 -1.79; Ni -0.27 -0.14 -5.42; Ni -0.32 -0.17 -0.58; Ni 0.34 2.30 -4.40; Ni 2.10 -1.02 -4.40"}}, {"site_under_the_outermost_atoms_Å": 3.5, "the_guest_lies": "in the site", "formation_energy_eV": {"rev-vdW-DF2": 0.25, "RPBE": 0.73, "BEEF-vdW": 0.4, "r²SCAN+rVV10": 0.48, "range": "0.48 eV, 103% of their mean size", "signs": "agree"}, "in_rev-vdW-DF2": {"move_off_the_site_Å": 0.17, "height_over_the_clean_face's_outermost_atoms_Å": -3.36, "nearest_neighbours_Å": {"Ni": [2.29, 2.32, 2.35, 2.35, 2.43, 2.43, 2.48, 2.5, 2.5]}, "bader_charge_e": -0.07, "largest_move_of_a_film_atom_Å": 0.25, "it_and_its_neighbours_Å": "As 0.00 0.00 -3.36; Ni -0.44 -0.23 -1.13; Ni 2.02 1.07 -3.76; Ni -0.30 -2.28 -2.88; Ni -2.05 1.04 -2.88; Ni -0.40 1.89 -4.83; Ni 1.33 -1.40 -4.83; Ni -2.01 -1.06 -4.38; Ni 1.97 -1.14 -2.33; Ni 0.17 2.27 -2.33"}}], "doubts": ["Some of these results are doubtful; see the notes after them."], "notes_on_the_results": {"doubts": ["The clean slab may be a magnet, as its test with spin gave no usable energy.", "The state at 3.1 Å may be a magnet, as its test with spin gave no usable energy."]}, "run_times": ["rev-vdW-DF2 single points on a crystal at several volumes in VASP, 2 runs (2 to 12 atoms): 395 to 1,033 s each on 16 vCPUs (AMD EPYC).", "RPBE single points on a crystal at several volumes in VASP, 2 runs (2 to 12 atoms): 23 to 621 s each on 16 vCPUs (AMD EPYC).", "BEEF-vdW single points on a crystal at several volumes in VASP, 2 runs (2 to 12 atoms): 395 to 1,097 s each on 16 vCPUs (AMD EPYC).", "r²SCAN+rVV10 single points on a crystal at several volumes in VASP, 2 runs (2 to 12 atoms): 367 to 1,146 s each on 16 vCPUs (AMD EPYC).", "a search with the learned potential PET-MAD, 4 runs (60 atoms): 59 to 80 s each on 16 vCPUs (AMD EPYC).", "rev-vdW-DF2 relaxation of a slab in VASP, with the learned potential PET-MAD choosing the steps, 5 runs (60 atoms): 459 to 1,276 s each on 16 vCPUs (AMD EPYC, Intel Xeon).", "rev-vdW-DF2 single point on a slab in VASP, with Bader's charges by critic2, 4 runs (60 atoms): 423 to 578 s each on 16 vCPUs (AMD EPYC, Intel Xeon).", "RPBE, BEEF-vdW and r²SCAN+rVV10 single points on a slab in VASP, 4 runs (60 atoms): 2,375 to 3,876 s each on 16 vCPUs (AMD EPYC, Intel Xeon).", "rev-vdW-DF2 test for spin in VASP, 4 runs (60 atoms): 5,121 to 8,235 s each on 16 vCPUs (AMD EPYC, Intel Xeon).", "rev-vdW-DF2 relaxation of a molecule, and its single points in four functionals, in VASP, 2 runs (2 to 4 atoms): 132 to 254 s each on 16 vCPUs (AMD EPYC)."]}